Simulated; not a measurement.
{"formula": "PdSeO4", "space_group": "C2/c", "property": "Seebeck coefficient against doping and temperature", "of": {"carriers": "electrons"}, "method": {"name": "Boltzmann equation at a constant relaxation time, on HSE06's bands with spin–orbit coupling, as our own script fitted them to its levels and r²SCAN's", "program": "The DFT code and BoltzTraP2 26.3.1"}, "notes": ["BoltzTraP2 interpolated the bands from 164 k-points that symmetry leaves distinct, and misses further points near the edges by about 2 meV.", "Each mass is that of one parabolic band with as many electrons and the same conductivity or Seebeck coefficient.", "The values without an axis are for grains of all orientations side by side. In so low a symmetry the axes are the conductivity's principal ones, which are found anew at each doping and temperature.", "While one sign of carrier conducts, the coefficient depends on how the relaxation time changes with energy, and not on its length. The second set of values has scattering in proportion to the density of states, which in doped crystals missed measurements by more, nearly always falling short, and sometimes had the wrong sign.", "Doping only moves the Fermi level in the static crystal's bands, which is crude at 10²¹ per cm³. Phonon drag and polarons are left out, and whether the crystal can be so doped or so heated isn't calculated.", "The remaining notes are on the crystal's structure and ground state.", "In our tests on compounds of Rh, Ir, Pd, Pt or Au with oxygen or a halogen, the gap in r²SCAN was typically 30 to 50% narrower than HSE06's, which may itself be too wide."], "caution": "Some of these results are doubtful; see the notes after them.", "values": {"net_doping_per_cm3": [1e+18, 1e+19, 1e+20, 1e+21], "seebeck_coefficient_microvolt_per_K": {"300 K": [-747, -549, -353, -168], "600 K": [-814, -616, -418, -220], "900 K": [-840, -642, -443, -244]}, "seebeck_coefficient_with_scattering_by_density_of_states_microvolt_per_K": {"300 K": [-655, -458, -267, -124], "600 K": [-782, -584, -388, -204], "900 K": [-831, -633, -435, -241]}, "seebeck_coefficient_by_axis_microvolt_per_K": {"best conducting": {"300 K": [-732, -533, -337, -152], "600 K": [-814, -616, -419, -230], "900 K": [-855, -656, -458, -260]}, "second": {"300 K": [-769, -571, -374, -184], "600 K": [-806, -607, -407, -197], "900 K": [-807, -609, -410, -207]}, "third": {"300 K": [-749, -551, -356, -174], "600 K": [-828, -630, -432, -236], "900 K": [-855, -656, -458, -259]}}, "conductivity_over_relaxation_time_1e18_per_ohm_m_s": {"300 K": [0.0075, 0.075, 0.74, 6.7], "600 K": [0.0059, 0.059, 0.59, 5.6], "900 K": [0.005, 0.05, 0.5, 4.8]}, "conductivity_over_relaxation_time_by_axis_1e18_per_ohm_m_s": {"best conducting": {"300 K": [0.011, 0.11, 1.1, 9.1], "600 K": [0.0076, 0.076, 0.75, 7.2], "900 K": [0.0067, 0.067, 0.67, 6.6]}, "second": {"300 K": [0.0071, 0.071, 0.7, 6.9], "600 K": [0.0061, 0.061, 0.61, 5.7], "900 K": [0.0047, 0.047, 0.46, 4.3]}, "third": {"300 K": [0.0047, 0.047, 0.46, 4.2], "600 K": [0.004, 0.04, 0.39, 3.8], "900 K": [0.0036, 0.036, 0.36, 3.5]}}, "fermi_level_above_the_conduction_band_bottom_eV": {"300 K": [-0.16, -0.1, -0.04, 0.04], "600 K": [-0.38, -0.26, -0.14, -0.01], "900 K": [-0.61, -0.43, -0.25, -0.06]}, "conductivity_mass_in_electron_masses": {"300 K": [3.7, 3.8, 3.8, 4.2], "600 K": [4.8, 4.8, 4.8, 5.0], "900 K": [5.6, 5.6, 5.7, 5.9]}, "seebeck_mass_in_electron_masses": {"300 K": [7.1, 7.1, 7.2, 7.2], "600 K": [6.0, 6.0, 6.0, 5.7], "900 K": [4.9, 4.9, 4.9, 4.6]}, "highest_power_factor_over_relaxation_time_1e10_W_per_m_K2_s": {"300 K": 19, "600 K": 27, "900 K": 29}, "doping_at_that_power_factor_per_cm3": {"300 K": 1e+21, "600 K": 1e+21, "900 K": 1e+21}, "seebeck_coefficient_at_that_power_factor_microvolt_per_K": {"300 K": -168, "600 K": -220, "900 K": -244}, "gap_of_these_bands_eV": 3.26}, "structure": {"cell": {"a": 7.961, "b": 5.883, "c": 7.925, "beta": 96.81}, "sites": [["Pd", "4c", 0.25, 0.25, 0], ["Se", "4e", 0, 0.0712, 0.25], ["O", "8f", 0.0186, 0.2311, 0.0799], ["O", "8f", 0.1766, 0.0809, 0.7827]], "relaxed_in": "r²SCAN", "starting_structure": "a calculated one from the Materials Project"}, "ground_state": {"method": "r²SCAN", "program": "dft", "energy_above_hull_meV_per_atom": 77, "magnetic_order": "none"}, "notes_on_the_results": {"notes": ["The bands are r²SCAN's, corrected by a fit to HSE06's own levels at 42 k-points. Near the edges the fit misses a point that is left out of it by about 4 meV, on average.", "The bands have a gap of 3.26 eV, against a gap of 1.62 eV in r²SCAN with spin–orbit coupling.", "Within 0.3 eV of their bottom, the conduction bands have minima at a point near k = (0.88, 0, −0.4) (2 valleys). Here k is in the reciprocal axes of the conventional cell. Valleys with a barrier of under 15 meV between them count as one.", "The highest power factor is sought among the dopings of 10¹⁷ to 10²¹ per cm³ that give the coefficient the carriers' own sign, and leave the Fermi level within 0.5 eV of the gap. At 300, 600 and 900 K it is still rising at one of those limits.", "The remaining notes are on the crystal's structure and ground state.", "Learned potentials relaxed some other structures of this formula and put them higher, and DFT didn't calculate them, so one may still be lower."], "on_the_method": {"known_error": "In our only tests with gaps over 1 eV in r²SCAN, on three oxides and TiCoSb, whose gaps reach 2.2 eV, it fell short of all 14 measured coefficients, typically by a third."}}, "run_times": {"this_property": ["r²SCAN+SOC single point with band energies, 5 runs (12 atoms, 48 k-points): from 10 s (bands at 8 k-points) to 28 s (bands at 127 k-points) on 16 vCPUs (AMD EPYC), summing to 83 s.", "Gaussian-process model of a hybrid's correction to the bands, 3 runs: 1 s each on 4 vCPUs (AMD EPYC), summing to 3 s.", "HSE06+SOC single point with band energies, 2 runs (12 atoms, 30 k-points, light settings): 97 s (bands at 12 k-points) and 2.0 min (bands at 18 k-points) on 16 vCPUs (AMD EPYC).", "BoltzTraP2, band interpolation and Boltzmann transport (12 atoms, 10 bands, 164 irreducible k-points): 5 s on 4 vCPUs (AMD EPYC).", "BoltzTraP2, band interpolation and search for valleys (12 atoms, 10 bands, 164 irreducible k-points): 3 s on 4 vCPUs (AMD EPYC).", "Together these used 80 vCPU-minutes."]}}